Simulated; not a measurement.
{"formula": "Zr5SnP2", "space_group": "I4/mcm", "property": "Mössbauer parameters", "of": {"nucleus": "119Sn"}, "method": {"name": "r²SCAN", "program": "dft", "known_error": "In our tests its isomer shifts missed 27 measured ones by 0.12 mm/s on average, and its splittings were typically a quarter off, and too large for tin(II)."}, "notes": ["The parameters are for atoms at rest. Velocities are for the γ ray of 23.87 keV. The splitting has the sign of eQVzz, for the excited level's tabulated quadrupole moment Q of −132 mb (Stone, IAEA, INDC(NDS)-0833, 2021).", "The isomer shift is against CaSnO₃ or SnO₂, from the density at the nucleus by a straight line that is fitted to the measured shifts of 27 sites. How well it ranks similar crystals hasn't been tested.", "Spin–orbit coupling is left out, which can move the gradients at and beside Sn. In our tests it moved some heavy elements' by next to nothing, and Bi's in Bi₂Se₃ by over half."], "structure": {"cell": {"a": 7.062, "c": 12.641}, "sites": [["Zr", "4c", 0, 0, 0], ["Zr", "16l", 0.1575, 0.6575, 0.1384], ["Sn", "4a", 0, 0, 0.25], ["P", "8h", 0.3568, 0.8568, 0]], "relaxed_in": "r²SCAN", "starting_structure": "a guess, made by putting other elements into another crystal's structure, and relaxing or resizing it with learned potentials"}, "values": {"sites": {"Sn": {"isomer_shift_mm_per_s": 1.6, "quadrupole_splitting_mm_per_s": -0.24, "Vzz_1e21_V_per_m2": 2.92, "asymmetry": 0, "Vzz_axis": "along c (towards a neighbouring Zr)"}}}, "ground_state": {"method": "r²SCAN", "program": "dft", "energy_above_hull_meV_per_atom": 0, "magnetic_order": "none"}, "notes_on_the_results": {"notes": ["By Löwdin's projections, Sn's valence shell holds 1.30 s and 3.29 p electrons, of which the p orbital along the axis of Vzz holds 1.08 electrons, and the two across it 1.10 each on average. These counts move charge from anions to cations, so they compare only between sites with like neighbours, and to about 0.03 electron. In our tests an imbalance of under 0.2 electron followed the gradient poorly. In a few test crystals an s electron was worth about +3.6 mm/s of shift, and a p electron −0.4."]}, "run_times": {"this_property": ["r²SCAN single point with electric field gradients (16 atoms, 600 k-points): 12 s on 16 vCPUs (AMD EPYC).", "r²SCAN single point with electric field gradients (16 atoms, 288 k-points): 27 s on 4 vCPUs (AMD EPYC).", "r²SCAN single point (16 atoms, 288 k-points): 35 s on 4 vCPUs (AMD EPYC).", "Together these used 7.3 vCPU-minutes."]}}